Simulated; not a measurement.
{"formula": "Rh3PdSi2", "space_group": "Pmc2_1", "property": "relaxed structure and formation energy", "method": {"name": "r²SCAN", "program": "dft", "known_error": "On alloys and other crystals with few anions or none in our tests, it missed measured formation enthalpies by 0.05 eV per atom and volumes by 1.5% on average. Its competing phases and elements may have used any of our builds. Put on one zero, their energies agreed within 0.13 meV per atom in nine of ten, but about one magnetic run in fifty ended in another state."}, "notes": ["A learned potential took the relaxation's first steps, and DFT finished it. No distortion of lower symmetry was looked for, except any that an order of spins or orbitals brings, so the crystal may be unstable against one.", "The hull is built from a list of measured and predicted phases of these elements, in the same method. Most of those were relaxed by a learned potential and then loosely by DFT, which in a few left the potential's cell as it was.", "In our tests the cohesive energies of 22 transition metals missed by 0.4 eV per atom on average, and a compound carries its elements' errors in proportion.", "The states at the Fermi level are averaged over about 0.1 eV.", "A label such as Rh1 counts that element's sites, in the structure's order.", "The formation energy is relative to fcc Rh, fcc Pd (ferromagnetic in r²SCAN, unlike the real metal; the moments lower that metal by about 10 meV per Pd atom) and diamond Si.", "Our list of phases has no other structure of this formula, so none was compared."], "values": {"formation_energy_eV_per_atom": -0.742, "energy_above_hull_meV_per_atom": 10, "cohesive_energy_eV_per_atom": 5.7, "band_gap_eV": 0.0, "states_at_fermi_level_per_eV_per_atom": 0.57, "unenhanced_sommerfeld_coefficient_mJ_per_K2_per_mol_of_atoms": 1.34, "density_g_per_cm3": 9.67, "volume_Å3_per_atom": 13.49, "magnetic_order": "none", "dimensions_of_bonding": 3, "is_polar": true, "nearest_neighbours_Å": {"Rh–Si": 2.33, "Pd–Si": 2.48}, "neighbours": {"Rh1": "5 Si (1 at 2.43, 2 at 2.56 and 2 at 2.73 Å) and 8 Rh at 2.81 to 3.05 Å", "Rh2": "4 Si (1 at 2.36, 1 at 2.38 and 2 at 2.45 Å), 4 Pd (2 at 2.77 and 2 at 2.86 Å) and 4 Rh (2 at 2.80, 1 at 2.84 and 1 at 2.89 Å) [distorted cuboctahedron]", "Rh3": "4 Si (1 at 2.33, 1 at 2.36 and 2 at 2.39 Å), 6 Rh (2 at 2.80, 2 at 2.81 and 2 at 2.86 Å) and 2 Pd at 2.81 and 2.88 Å [distorted cuboctahedron]", "Pd": "5 Si (1 at 2.48, 2 at 2.56 and 2 at 2.80 Å), 6 Rh at 2.77 to 2.88 Å and 2 Pd at 3.07 Å", "Si1": "5 Rh at 2.36 to 2.43 Å and 4 Pd (2 at 2.56 and 2 at 2.80 Å)", "Si2": "8 Rh at 2.33 to 2.73 Å and 1 Pd at 2.48 Å"}, "shortest_distances_of_other_pairs_Å": {"Si–Si": 3.44}, "lowest_mixture_of_other_formulas": [{"formula": "Rh2Si", "space_group": "Pnma", "share_of_atoms": 0.5, "formation_energy_eV_per_atom": -0.748, "structure_is_from": "the Materials Project"}, {"formula": "RhPdSi", "space_group": "F-43m", "share_of_atoms": 0.5, "formation_energy_eV_per_atom": -0.755, "structure_is_from": "Alexandria"}], "energy_above_that_mixture_meV_per_atom": 10}, "structure": {"cell": {"a": 3.891, "b": 7.192, "c": 5.785}, "sites": [["Rh", "2a", 0, 0.0682, 0], ["Rh", "2a", 0, 0.3215, 0.3766], ["Rh", "2b", 0.5, 0.1841, 0.6804], ["Pd", "2b", 0.5, 0.4276, 0.0612], ["Si", "2a", 0, 0.3584, 0.7856], ["Si", "2b", 0.5, 0.1301, 0.2781]], "relaxed_in": "r²SCAN", "before_relaxation": {"source": "a calculated one from the Alexandria database", "space_group": "Pmc2_1", "cell": {"a": 3.917, "b": 7.254, "c": 5.845}, "sites": [["Rh", "2a", 0, 0.0695, 0], ["Rh", "2a", 0, 0.3216, 0.3759], ["Rh", "2b", 0.5, 0.1838, 0.6783], ["Pd", "2b", 0.5, 0.4269, 0.0591], ["Si", "2a", 0, 0.3593, 0.7843], ["Si", "2b", 0.5, 0.1297, 0.2762]]}}, "notes_on_the_results": {"notes": ["The relaxed crystal is itself among the listed phases, one from Alexandria.", "No lower state came from starting with parallel or opposed spins."]}, "run_times": {"relaxation_and_ground_state": ["The learned potential PET-MAD, first guess at the structure, which DFT may not use (12 atoms): 11 s on 4 vCPUs (AMD EPYC).", "r²SCAN single point, 9 runs (12 atoms): from 14 s (200 k-points, light settings) to 46 s (540 k-points) on 4 vCPUs (AMD EPYC), summing to 4.3 min.", "r²SCAN single point, 3 runs (12 atoms, 200 k-points, spin-polarised, light settings): 13 to 14 s each on 16 vCPUs (AMD EPYC), summing to 41 s.", "r²SCAN relaxation (12 atoms, 240 k-points, 6 steps): 16 s on 16 vCPUs (AMD EPYC).", "r²SCAN single point with band energies (12 atoms, 280 k-points, bands at 254 k-points): 23 s on 16 vCPUs (AMD EPYC).", "Together these used 39 vCPU-minutes."]}}